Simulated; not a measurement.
{"formula": "LaCu3Mn4O12", "space_group": "Im-3", "property": "magnetic ordering temperature, exchange couplings and magnons", "method": {"name": "r²SCAN linear response, with a classical Monte Carlo", "program": "The DFT code and UppASD 6.0.2"}, "notes": ["The spins are turned slightly, with all the electrons free to relax, and the energy is mapped on E = −Σ J e·e over pairs of unit vectors, so a positive J favours parallel spins.", "The response leaves out the U with which the crystal was relaxed.", "The Curie–Weiss temperature is much rougher than an ordering temperature, and can have the wrong sign where couplings compete.", "A coupling's neighbours are the number of such pairs that an atom of its first site has, on average.", "The remaining notes are on the crystal's structure and ground state.", "r²SCAN+U can choose the wrong magnetic order, or give one to a crystal that really has none."], "caution": "Some of these results are doubtful; see the notes after them.", "values": {"curie_temperature_K": 297, "mean_field_temperature_K": 336, "curie_weiss_temperature_K": 336, "model_keeps_the_order": true, "magnon_bandwidth_meV": 86, "spin_wave_stiffness_meV_Å2": 333, "exchange_stiffness_pJ_per_m": 6.8, "mean_spins_with_what_they_induce_μB": {"Mn": 2.5}, "chief_couplings": [{"pair": "Mn–Mn", "distance_Å": 3.66, "neighbours": 6, "J_meV": 3.57}, {"pair": "Mn–Mn", "distance_Å": 5.18, "neighbours": 12, "J_meV": 3.81}, {"pair": "Mn–Mn", "distance_Å": 6.34, "neighbours": 6, "J_meV": 1.38}, {"pair": "Mn–Mn", "distance_Å": 6.34, "neighbours": 2, "J_meV": -0.08}, {"pair": "Mn–Mn", "distance_Å": 7.32, "neighbours": 6, "J_meV": 2.62}, {"pair": "Mn–Mn", "distance_Å": 8.19, "neighbours": 12, "J_meV": -0.3}, {"pair": "Mn–Mn", "distance_Å": 8.19, "neighbours": 12, "J_meV": -0.14}]}, "structure": {"cell": {"a": 7.321}, "sites": [["La", "2a", 0, 0, 0], ["Cu", "6b", 0, 0.5, 0.5], ["Mn", "8c", 0.25, 0.25, 0.25], ["O", "24g", 0, 0.1822, 0.302]], "relaxed_in": "r²SCAN+U (U = 3 eV on Cu and 1.7 eV on Mn)", "starting_structure": "a calculated one from the Alexandria database"}, "ground_state": {"method": "r²SCAN+U", "program": "dft", "energy_above_hull_meV_per_atom": 0, "magnetic_order": "ferrimagnetic"}, "notes_on_the_results": {"notes": ["An oxide or a halide without a gap is often a false metal, whose couplings can be far from the real crystal's.", "In this calculation it is a metal. The moment on Cu (0.59 μB) counts as induced, and not as a spin. Induced moments are by Hirshfeld's partitioning.", "All of one atom's couplings add up to: Mn +86.8 meV. The model fades them out between 12 and 24 Å, and each sum is of the faded ones, though the chief couplings are given whole.", "In the model this order is stable against every small turn, so no spiral, canting or other order lies lower.", "The magnons are from linear spin-wave theory without anisotropy. The higher magnons would be broadened by the electrons' spin flips.", "The response is on a k-mesh of 512 points, with a smearing of 0.1 eV.", "A metal's distant couplings converge slowly. In our test on 142 metals of up to 16 atoms, by the force theorem, a k-mesh 1.5 times as fine, with the couplings faded out by 36 Å, changed the mean-field temperature by a median 1%. It changed those stiffnesses and magnon speeds that we would give as values by a median 3%, and one in ten by over 14%, and it reversed the order's stability against small turns in 9 of the metals.", "The remaining notes are on the crystal's structure and ground state.", "The crystal comes out as a metal with its U, which suits insulators: a U favours moments, and an order of charges or orbitals that would open a gap can be missed."]}, "run_times": {"this_property": ["r²SCAN single point (20 atoms, 5×5×5 k-mesh, spin-polarised, light settings): 20 s on 4 vCPUs (AMD EPYC).", "r²SCAN single point with exchange couplings (20 atoms, 8×8×8 k-mesh, spin-polarised): 8.5 min on 8 vCPUs (Intel Xeon).", "UppASD, classical Heisenberg Monte Carlo temperature scan with the model's ground state and spin waves (4 spins and 2,376 couplings per cell, supercells of some thousands of spins): 5.0 min on 2 vCPUs (AMD EPYC).", "Together these used 79 vCPU-minutes."]}}